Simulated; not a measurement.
{"formula": "La4C5", "space_group": "Pbam", "property": "barrier to an atom's migration", "of": {"atom": "La", "mechanism": "vacancy", "path": "the easiest"}, "method": {"name": "r²SCAN in a supercell, on paths from nudged elastic bands in the learned potential PET-MAD", "program": "The DFT code, with UPET 0.3.1 and ASE 3.30 for the paths", "known_error": "For vacancies in eight pure metals in our tests, plain r²SCAN missed measured barriers by 0.12 eV on average."}, "notes": ["The barrier is the least energy, above the lowest form of one isolated vacancy, at which the hops that were found join into an endless path. The energy to make the vacancy, its binding to other defects, and zero-point motion are left out.", "The supercell has 72 atoms and repeats every 10.6 Å, with the crystal's lattice held. The vacancy is neutral, since the crystal is a metal.", "The potential's own figures come from structures that the learned potential PET-MAD relaxed and DFT didn't. The potential was trained on r²SCAN.", "An element's sites are numbered in the order in which the structure lists them.", "The search follows a limited number of forms and hops, and can miss a lower path.", "Fixed settings of the search for hops, unless a run says otherwise: BFGS relaxes the defect's forms to 0.015 eV/Å or for 150 steps, whichever comes first. Each hop is first relaxed halfway along, in up to 5 of the roomiest ways past the atoms in between. Only hops that may bear on a barrier, and a few more, get a band, by one of those ways. Another way gets one only if its middle lies below that band's top, so a lower way can be missed. A band starts with 5 to 9 images between its ends, and has springs of 1 eV/Å² and the improved tangent. FIRE moves it to 0.3 eV/Å or for 25 steps, and then, with its top image climbing and looser limits for the others, to 0.04 eV/Å or for 80 steps. A band that passes a resting place is split there. A top image that hasn't settled is then moved on its own, by BFGS. A hop is given up if its ends relax to other places, if over 0.12 eV/Å is left on its top image, or if an atom jumps over 2.2 Å between images. In a larger cell BFGS relaxes each form and saddle to 0.01 eV/Å or for 110 steps, with a saddle kept from moving along its unstable mode, or along its band if none is found. It counts as lost there if its fastest atom's distance to one of its 4 nearest neighbours changes by over 0.3 Å. Any band still running 120 minutes into the search is stopped, and so is any relaxation at 180 minutes.", "Fixed settings of the denser bands in PET-MAD: up to 12 hops that still have no saddle, and may decide the easiest path or the barrier that was asked for, get such bands from two starts, and keep the lower. Those have 7 to 35 images between their ends, whatever number the run has set, and springs of 5 eV/Å². FIRE moves them whole for up to 250 steps, and only then do their top images climb, by BFGS. They are given up 220 minutes into the search, and in this potential the search's other two limits on time are 180 minutes longer than usual.", "Fixed settings of DFT's correction of a hop: it takes up to 10 quasi-Newton steps, which start from the potential's force constants and move no atom over 0.2 Å. They end once the next is predicted to change the energy by under 0.02 eV, or 0.06 after the last that is allowed, and that change is added. A saddle whose first forces reach 0.15 eV/Å (rms) is also tested by a step off it, if any step is left."], "caution": "Some of these results are doubtful; see the notes after them.", "values": {"barrier_eV": 1.1, "path_crosses_the_crystal": "along c", "hops_calculated_in_DFT": [{"between": "La2 and La2", "length_Å": 3.99, "direction": "along c", "saddle_above_the_lowest_form_eV": 1.1}, {"between": "La2 and La1", "length_Å": 4.0, "saddle_above_the_lowest_form_eV": 1.42}], "energy_above_the_lowest_form_eV": {"La2": 0.0, "La1": 0.13}, "neighbours_of_the_moving_atom": {"at_the_limiting_saddle": "2 C at 2.37 to 2.68 Å, 3 more C at 3.05 to 3.34 Å and 4 La at 3.38 to 3.89 Å", "nearest_other_atom_there": "C at 3.72 Å", "nearest_C_there_had_they_not_moved": "2.03 to 2.92 Å", "nearest_C_when_it_is_on_its_lattice_site": "5 at 2.59 to 2.91 Å"}, "by_the_learned_potential_alone": {"barrier_without_size_correction_eV": 1.33, "energies_along_the_limiting_hop_without_size_correction_eV": [0.05, 0.4, 0.98, 1.28, 1.33, 1.25, 0.89, 0.33, 0.05], "limiting_hop_bows_by_Å": 0.3}}, "structure": {"cell": {"a": 7.048, "b": 12.71, "c": 3.987}, "sites": [["La", "4g", 0.1119, 0.1979, 0], ["La", "4h", 0.2495, 0.9598, 0.5], ["C", "2a", 0, 0, 0], ["C", "4h", 0.0954, 0.6653, 0.5], ["C", "4h", 0.1371, 0.7656, 0.5]], "relaxed_in": "r²SCAN", "starting_structure": "a guess, made by putting other elements into another crystal's structure, and relaxing or resizing it with learned potentials"}, "ground_state": {"method": "r²SCAN", "program": "dft", "energy_above_hull_meV_per_atom": 4, "magnetic_order": "none"}, "notes_on_the_results": {"notes": ["As the potential relaxes it in this supercell, without DFT, the vacancy is lowest at La1. It is 0.03 eV higher at La2.", "The potential's figures are counted from its own lowest form, which it puts 0.05 eV below the one that is lowest in r²SCAN.", "The barrier isn't corrected for the strain between the defect and its periodic copies, which is often worth 0.1 eV. The potential's correction, from a cell of 288 atoms (19.0 Å), wasn't applied, since the potential misses r²SCAN's energy for a form or saddle here by over 0.2 eV. The potential's own barrier is about the same in both cells, at 1.33 and 1.33 eV.", "On the potential's vacancy and saddle, r²SCAN found forces of 0.14 eV/Å (rms). Relaxing them in r²SCAN moved atoms by up to 0.32 Å. That took 2 steps for the vacancy and 8 steps for the saddle.", "Of 13 candidate hops, the potential has a finished band for 7. The search dropped 1 of the 13 beforehand, for lying over about 5 eV halfway or for sliding to another resting place. With no correction for the cell's size, it has the limiting hop's top at 1.33 eV. The lowest hops that this calculation left to the potential are one from La2 to La2, of 3.66 Å in the ab plane, with its top at 1.44 eV; one from La2 to La1, of 3.75 Å, at 1.71 eV; one from La2 to La1, of 3.81 Å, at 1.82 eV. Those with no finished band include one from La1 to La1, of 3.99 Å along c, whose roughly relaxed middle lies at 2.53 eV.", "Joining hops into one network in all three directions takes 1.49 eV, by a calculation that rests partly on structures which only the potential relaxed.", "In the supercell the potential has 1.33 eV for the saddle that limits its own easiest path, and on the same structures, with no atom moved, a second potential, PET-OMat, has 0.94 eV."]}, "run_times": {"this_property": ["The learned potential PET-MAD, relaxations and nudged elastic bands for a vacancy's hops, then single points of the smaller cell in PET-OMat (71 atoms, at least 7 paths, minima and saddles relaxed again with 287 atoms): 10 min on 16 vCPUs (AMD EPYC).", "The learned potential PET-MAD, finite-difference Hessian to precondition DFT's steps, 4 runs (71 atoms): 63 to 95 s each on 4 vCPUs (AMD EPYC), summing to 4.8 min.", "r²SCAN single point, 20 runs (71 atoms, 36 k-points): 68 s to 2.5 min each on 16 vCPUs, summing to 34 min.", "Together these used 12 vCPU-hours."]}}